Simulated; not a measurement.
{"material": "amorphous SiO₂/largely crystalline HfO₂ with an oxide layer of Mo, at 3.6×10¹⁴ cations/cm²", "family": "thinner and thicker dipole layers between amorphous silica and largely crystalline hafnia", "design": {"dopant": "Mo", "codopant": null, "share": 50, "cations": 4}, "added_cations_1e14_per_cm2": {"Mo": 3.63}, "method": "Learned potentials made this structure. NEP89 quenched the two films, and PET-MAD relaxed them, and then, with every mass set to 25 u, melted the middle of the stack at 5000 K, held it at 3200 K for 4.5 ps, cooled it to 1400 K in 9 ps and then to 100 K, and relaxed it. r²SCAN at 500 eV (PAW, Γ point, dipole correction) then relaxed it for up to 12 steps, towards 0.12 eV/Å. Atoms tagged 0 stayed where the potentials put them, and those tagged 2 moved as one body. The undoped stacks' and crystalline oxides' values were calculated beforehand in the DFT code, with the same PAW files. A threshold shift is the vacuum step of a blank, which is the same stack with a layer of HfO₂, less this stack's. The blank's layer has as many cations as this one. What HSE06 adds to the blank is taken from a blank with eight. No cell was tested for whether bonds still join the silica to the hafnia.", "check_against_measurements": "At this dose the method failed its check. With La, Al and Y, mean shifts from the blank were 0.165 V off, where predicting no shift gives 0.166, though the three came out in the measured order. From the stack with no layer, which wasn't the check's zero, they were 0.05 V off. The measured values were interpolated or scaled from other doses, and the other elements and quantities are unchecked at this one. No measured shift was compared for Mo.", "limits": "There is no silicon channel, gate metal or fixed charge, and the layer was put at the interface by hand. The potentials have no explicit long-range electrostatics. PET-MAD's energies favour large dipoles more than r²SCAN's do, so it probably exaggerates differences between layers. The slab's free faces can set its gap. The melt's height is fixed by an assumed volume for each oxide, which the added thickness mostly repeats.", "note": "This is one small glass. Its step scatters from glass to glass by 0.6 to 1.2 V, depending on the layer, so only the mean of many is a prediction. A state's shares are as the DFT code divides it among the atoms, and another division would give other shares.", "zero_of_the_shifts": "The blank only adds HfO₂ to HfO₂, which should shift nothing, yet its vacuum step lies 0.21 ± 0.05 V from that of the stack with no layer, for an unknown cause. So the zero of these shifts is unsure by about that much, and those from the blank were mostly more negative than the measured ones. This layer's mean shift is negative from the blank and positive from the stack with no layer, so the calculation doesn't show which way it moves a threshold.", "r2SCAN": {"vacuum_step_hafnia_less_silica_eV": -1.63, "slab_gap_eV": 2.488, "highest_filled_state_shares": {"O": 0.96, "Si": 0.0, "Hf": 0.04, "Mo": 0.0}, "lowest_empty_state_shares": {"O": 0.36, "Si": 0.0, "Hf": 0.04, "Mo": 0.59}, "threshold_shift_V": 0.945, "largest_force_left_eV_per_angstrom": 0.07, "dopants": {"Mo": {"effective_coordination_number": 3.79, "oxygen_bond_angstrom": 1.777, "share_of_its_oxygens_on_Si": 0.06, "share_of_its_oxygens_on_Hf": 0.56}}, "Si_O_Si_bridges": 47, "oxygens_on_one_Si": 2, "O_O_bonds": 0}, "structure_from_the_learned_potentials": {"cell_angstrom": [10.5, 10.5, 29.0], "elements": "O O O Si O Si Si Si O O O O O O Si O Si Si O O O O O O Si O Si O O Si Si Si O Si O O O Si Si O O O O O O O O Si O O O Si O Si O O O O O O Si O Si O Si O Si O Si O Si O O O O O O O Hf O O O O O O Hf Hf Hf O Hf O Hf O O Hf O O O O O O O O O O Hf O O Hf O O O O Hf O Hf Hf O O O O Hf O Hf O O Hf O O O Hf Hf O O Hf Hf Hf Hf O Hf Hf O O Hf O O O O Mo O O O O O O Mo O O Mo Mo", "tags": "1010001111111110011110001100010101011111001110111010111000000010011100001121121121221222111112221212112112221122111122222121122111112122222122211111111111111111", "positions_angstrom": [[5.668, 7.771, 11.625], [4.009, 0.845, 5.965], [1.477, 1.392, 12.015], [4.506, 9.771, 6.08], [3.148, 3.468, 6.432], [2.521, 4.906, 7.029], [3.154, 4.937, 9.957], [9.12, 2.934, 9.492], [5.414, 10.073, 12.828], [9.685, 5.371, 11.282], [9.741, 2.114, 12.911], [10.304, 8.982, 12.447], [1.702, 5.494, 10.366], [8.334, 7.073, 12.499], [5.286, 0.985, 13.649], [4.399, 2.02, 8.325], [7.486, 9.611, 6.271], [4.21, 2.211, 9.95], [3.715, 1.283, 13.253], [3.653, 0.845, 10.653], [7.702, 9.555, 11.962], [7.993, 0.663, 6.13], [10.472, 0.589, 6.514], [8.596, 8.468, 5.857], [6.14, 9.325, 11.608], [7.131, 5.91, 10.441], [9.773, 7.464, 6.413], [3.448, 8.718, 5.369], [9.188, 4.302, 8.542], [2.854, 0.577, 12.055], [3.411, 1.947, 7.028], [8.129, 5.657, 11.699], [0.634, 7.739, 5.523], [0.444, 2.606, 11.912], [2.069, 1.305, 7.686], [2.425, 9.479, 12.237], [1.245, 6.838, 12.485], [8.875, 8.478, 11.843], [0.775, 5.47, 11.686], [7.968, 2.752, 10.606], [2.666, 6.396, 6.321], [0.243, 10.16, 8.91], [9.101, 8.355, 10.229], [3.085, 3.348, 10.234], [1.027, 4.048, 12.451], [9.349, 5.873, 6.34], [5.884, 9.81, 10.058], [1.241, 8.394, 11.906], [1.169, 8.21, 10.282], [8.902, 1.745, 8.408], [5.504, 2.841, 10.704], [9.834, 4.478, 7.054], [4.422, 5.676, 10.646], [6.787, 3.0, 11.703], [10.485, 2.756, 10.362], [1.863, 9.152, 7.209], [10.144, 7.732, 7.99], [6.03, 9.548, 5.498], [9.42, 3.087, 6.248], [0.948, 4.583, 7.203], [9.185, 1.55, 6.808], [3.348, 5.159, 8.386], [5.69, 6.658, 10.441], [7.209, 9.273, 7.834], [2.166, 7.961, 6.094], [6.382, 2.026, 12.964], [10.415, 8.611, 9.32], [7.338, 4.4, 12.416], [1.078, 0.036, 7.57], [4.611, 9.432, 7.678], [5.838, 8.989, 8.632], [5.655, 7.423, 9.021], [2.913, 9.07, 17.544], [10.397, 4.353, 16.339], [1.66, 4.31, 23.579], [5.763, 4.245, 19.919], [8.275, 7.82, 19.887], [4.099, 0.801, 23.629], [9.682, 0.8, 18.311], [8.565, 6.114, 18.002], [1.695, 2.564, 21.622], [3.113, 7.823, 19.706], [1.659, 0.81, 23.575], [6.912, 7.805, 23.58], [0.578, 0.807, 19.898], [5.537, 4.304, 22.106], [0.288, 4.307, 22.103], [8.205, 6.054, 23.203], [0.54, 4.256, 19.931], [7.076, 2.48, 19.507], [5.386, 0.929, 15.278], [1.97, 6.029, 19.498], [3.293, 6.0, 17.91], [4.102, 4.303, 23.63], [5.536, 0.803, 22.107], [9.35, 0.806, 23.631], [8.612, 2.543, 18.062], [1.697, 9.555, 21.621], [2.854, 0.599, 16.0], [9.352, 4.305, 23.629], [8.562, 9.531, 18.001], [0.56, 7.898, 20.008], [9.668, 2.558, 21.813], [8.557, 10.436, 14.321], [4.457, 5.863, 13.662], [8.203, 9.553, 23.205], [9.673, 9.558, 21.816], [4.42, 2.553, 21.816], [7.025, 9.626, 19.49], [5.777, 6.07, 18.092], [6.947, 6.056, 21.62], [9.671, 6.056, 21.81], [0.517, 6.153, 18.168], [4.576, 4.346, 18.21], [5.768, 7.887, 19.88], [9.695, 4.369, 18.377], [8.202, 2.555, 23.206], [4.422, 9.552, 21.813], [6.948, 9.55, 21.622], [6.911, 4.307, 23.576], [1.661, 7.804, 23.573], [4.647, 0.831, 17.155], [1.698, 6.052, 21.617], [9.672, 7.788, 18.501], [4.999, 4.571, 16.073], [4.422, 6.053, 21.813], [0.286, 0.809, 22.106], [5.856, 0.793, 20.022], [3.058, 0.804, 18.977], [8.236, 4.31, 19.781], [2.019, 9.542, 19.513], [1.994, 2.5, 19.428], [9.353, 7.803, 23.626], [8.315, 0.777, 19.786], [0.288, 7.804, 22.101], [5.54, 7.802, 22.106], [2.952, 6.052, 23.202], [2.952, 2.555, 23.204], [4.102, 7.802, 23.63], [7.16, 6.064, 19.536], [2.953, 9.552, 23.204], [6.945, 2.554, 21.623], [6.908, 0.804, 23.576], [4.513, 7.73, 18.152], [0.583, 9.471, 18.014], [4.472, 7.417, 16.0], [2.342, 4.935, 15.371], [5.582, 2.445, 17.953], [4.051, 5.828, 15.289], [8.515, 2.342, 15.419], [3.09, 4.2, 19.674], [1.099, 2.389, 14.952], [2.976, 3.105, 17.319], [5.552, 9.667, 17.879], [1.528, 8.728, 15.086], [1.645, 9.851, 16.334], [0.645, 2.551, 17.897], [0.02, 0.421, 16.148], [9.521, 1.287, 14.595], [1.449, 3.538, 16.177]]}, "structure_after_r2SCAN": {"cell_angstrom": [10.5, 10.5, 29.0], "elements": "O O O Si O Si Si Si O O O O O O Si O Si Si O O O O O O Si O Si O O Si Si Si O Si O O O Si Si O O O O O O O O Si O O O Si O Si O O O O O O Si O Si O Si O Si O Si O Si O O O O O O O Hf O O O O O O Hf Hf Hf O Hf O Hf O O Hf O O O O O O O O O O Hf O O Hf O O O O Hf O Hf Hf O O O O Hf O Hf O O Hf O O O Hf Hf O O Hf Hf Hf Hf O Hf Hf O O Hf O O O O Mo O O O O O O Mo O O Mo Mo", "tags": "1010001111111110011110001100010101011111001110111010111000000010011100001121121121221222111112221212112112221122111122222121122111112122222122211111111111111111", "positions_angstrom": [[5.676, 7.768, 11.617], [4.009, 0.845, 5.965], [1.453, 1.394, 11.991], [4.506, 9.771, 6.08], [3.148, 3.468, 6.432], [2.521, 4.906, 7.029], [3.165, 4.945, 9.953], [9.133, 2.94, 9.469], [5.401, 10.077, 12.795], [9.696, 5.39, 11.274], [9.684, 2.192, 12.758], [10.293, 8.995, 12.419], [1.722, 5.523, 10.355], [8.335, 7.08, 12.499], [5.279, 1.008, 13.572], [4.399, 2.02, 8.325], [7.486, 9.611, 6.271], [4.207, 2.22, 9.936], [3.719, 1.321, 13.166], [3.632, 0.844, 10.6], [7.694, 9.556, 11.936], [7.993, 0.663, 6.13], [10.472, 0.589, 6.514], [8.596, 8.468, 5.857], [6.134, 9.322, 11.586], [7.152, 5.926, 10.424], [9.773, 7.464, 6.413], [3.448, 8.718, 5.369], [9.188, 4.302, 8.542], [2.839, 0.589, 12.001], [3.411, 1.947, 7.028], [8.138, 5.67, 11.688], [0.634, 7.739, 5.523], [0.462, 2.636, 11.838], [2.069, 1.305, 7.686], [2.424, 9.496, 12.193], [1.247, 6.856, 12.478], [8.865, 8.481, 11.825], [0.786, 5.494, 11.663], [7.987, 2.782, 10.584], [2.666, 6.396, 6.321], [0.243, 10.16, 8.91], [9.092, 8.342, 10.216], [3.093, 3.36, 10.25], [1.048, 4.063, 12.404], [9.349, 5.873, 6.34], [5.874, 9.816, 10.047], [1.234, 8.409, 11.888], [1.16, 8.205, 10.269], [8.902, 1.745, 8.408], [5.519, 2.835, 10.662], [9.834, 4.478, 7.054], [4.446, 5.663, 10.631], [6.796, 3.017, 11.662], [10.526, 2.78, 10.288], [1.863, 9.152, 7.209], [10.144, 7.732, 7.99], [6.03, 9.548, 5.498], [9.42, 3.087, 6.248], [0.948, 4.583, 7.203], [9.185, 1.55, 6.808], [3.348, 5.159, 8.386], [5.702, 6.656, 10.433], [7.209, 9.273, 7.834], [2.166, 7.961, 6.094], [6.398, 2.022, 12.902], [10.406, 8.614, 9.313], [7.338, 4.412, 12.391], [1.078, 0.036, 7.57], [4.611, 9.432, 7.678], [5.838, 8.989, 8.632], [5.655, 7.423, 9.021], [2.84, 9.183, 17.302], [10.287, 4.466, 16.084], [1.597, 4.43, 23.317], [5.702, 4.381, 19.662], [8.227, 7.94, 19.626], [4.036, 0.92, 23.366], [9.608, 0.925, 18.088], [8.49, 6.234, 17.745], [1.632, 2.683, 21.36], [3.058, 7.942, 19.454], [1.596, 0.93, 23.313], [6.849, 7.924, 23.317], [0.514, 0.937, 19.65], [5.474, 4.424, 21.843], [0.225, 4.426, 21.841], [8.142, 6.173, 22.941], [0.476, 4.374, 19.672], [7.0, 2.606, 19.251], [5.366, 0.974, 15.193], [1.902, 6.154, 19.241], [3.214, 6.119, 17.659], [4.039, 4.422, 23.367], [5.473, 0.922, 21.844], [9.286, 0.925, 23.369], [8.52, 2.658, 17.826], [1.634, 9.674, 21.359], [2.797, 0.75, 15.806], [9.289, 4.424, 23.367], [8.495, 9.661, 17.752], [0.5, 8.015, 19.738], [9.605, 2.677, 21.551], [8.517, 10.516, 14.199], [4.425, 5.937, 13.436], [8.14, 9.672, 22.942], [9.61, 9.678, 21.553], [4.357, 2.672, 21.554], [6.965, 9.733, 19.232], [5.709, 6.182, 17.825], [6.884, 6.175, 21.358], [9.608, 6.175, 21.548], [0.452, 6.263, 17.91], [4.501, 4.471, 17.958], [5.715, 7.981, 19.628], [9.613, 4.487, 18.124], [8.139, 2.674, 22.944], [4.358, 9.671, 21.551], [6.885, 9.669, 21.36], [6.848, 4.426, 23.314], [1.598, 7.923, 23.311], [4.553, 0.926, 17.024], [1.634, 6.171, 21.355], [9.602, 7.905, 18.227], [4.897, 4.671, 15.835], [4.359, 6.172, 21.551], [0.222, 0.928, 21.844], [5.776, 0.904, 19.745], [2.976, 0.931, 18.724], [8.174, 4.436, 19.535], [1.952, 9.648, 19.272], [1.909, 2.65, 19.175], [9.29, 7.923, 23.364], [8.241, 0.895, 19.546], [0.225, 7.924, 21.839], [5.477, 7.922, 21.844], [2.889, 6.172, 22.939], [2.888, 2.674, 22.942], [4.038, 7.922, 23.368], [7.094, 6.187, 19.273], [2.89, 9.671, 22.941], [6.882, 2.673, 21.361], [6.845, 0.923, 23.314], [4.452, 7.836, 17.888], [0.518, 9.601, 17.775], [4.388, 7.52, 15.745], [2.235, 5.087, 15.105], [5.484, 2.579, 17.733], [3.958, 5.93, 15.043], [8.4, 2.443, 15.229], [3.03, 4.325, 19.441], [1.038, 2.5, 14.737], [2.854, 3.256, 17.091], [5.483, 9.741, 17.663], [1.48, 8.901, 14.844], [1.591, 9.998, 16.113], [0.543, 2.699, 17.655], [-0.035, 0.569, 15.964], [9.444, 1.397, 14.442], [1.355, 3.687, 15.933]]}, "run_times": ["melt and quench of 2 cells with the learned potential PET-MAD, 64 runs (160 atoms): 2,015 to 5,347 s each on 4 vCPUs (AMD EPYC, Intel Xeon).", "r²SCAN relaxation, 128 runs (160 atoms): 120 to 696 s each on 16 vCPUs (AMD EPYC, Intel Xeon).", "HSE06 single point, 4 runs (160 atoms): 704 to 788 s each on 16 vCPUs (AMD EPYC, Intel Xeon)."]}